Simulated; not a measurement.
{"formula": "Ca2AlSn2", "space_group": "C2/m", "property": "Mössbauer parameters", "of": {"nucleus": "119Sn"}, "method": {"name": "r²SCAN", "program": "dft", "known_error": "In our tests its isomer shifts missed 27 measured ones by 0.12 mm/s on average, and its splittings were typically a quarter off, and too large for tin(II)."}, "notes": ["The parameters are for atoms at rest. Velocities are for the γ ray of 23.87 keV. The splitting has the sign of eQVzz, for the excited level's tabulated quadrupole moment Q of −132 mb (Stone, IAEA, INDC(NDS)-0833, 2021). A site's number counts its element's sites in the structure's order.", "The isomer shift is against CaSnO₃ or SnO₂, from the density at the nucleus by a straight line that is fitted to the measured shifts of 27 sites. How well it ranks similar crystals hasn't been tested.", "Spin–orbit coupling is left out, which can move the gradients at and beside Sn. In our tests it moved some heavy elements' by next to nothing, and Bi's in Bi₂Se₃ by over half."], "values": {"sites": {"Sn1": {"isomer_shift_mm_per_s": 2.02, "quadrupole_splitting_mm_per_s": 0.45, "Vzz_1e21_V_per_m2": -5.37, "asymmetry": 0.23, "Vzz_axis": "towards a neighbouring Al"}, "Sn2": {"isomer_shift_mm_per_s": 1.93, "quadrupole_splitting_mm_per_s": 1.6, "Vzz_1e21_V_per_m2": -17.6, "asymmetry": 0.79, "Vzz_axis": "along b"}}, "mean_isomer_shift_mm_per_s": 1.98}, "structure": {"cell": {"a": 11.731, "b": 4.712, "c": 10.984, "beta": 116.03}, "sites": [["Ca", "4i", 0.0039, 0, 0.1707], ["Ca", "4i", 0.1763, 0, 0.6044], ["Al", "4i", 0.3044, 0, 0.1562], ["Sn", "4i", 0.339, 0, 0.9218], ["Sn", "4i", 0.4632, 0, 0.6132]], "relaxed_in": "r²SCAN", "starting_structure": "a calculated one from the Alexandria database"}, "ground_state": {"method": "r²SCAN", "program": "dft", "energy_above_hull_meV_per_atom": 45, "magnetic_order": "none"}, "notes_on_the_results": {"notes": ["By Löwdin's projections, Sn1's valence shell holds 1.36 s and 3.02 p electrons, of which the p orbital along the axis of Vzz holds 1.03 electrons, and the two across it 1.00 each on average; Sn2's valence shell holds 1.39 s and 3.24 p electrons, of which the p orbital along the axis of Vzz holds 1.28 electrons, and the two across it 0.98 each on average. These counts move charge from anions to cations, so they compare only between sites with like neighbours, and to about 0.03 electron. In our tests such counts followed large changes of a gradient, but not always those of about 10%. In a few test crystals an s electron was worth about +3.6 mm/s of shift, and a p electron −0.4."]}, "run_times": {"this_property": ["r²SCAN single point with electric field gradients, 2 runs (10 atoms): 16 s (810 k-points) and 35 s (1,512 k-points) on 16 vCPUs (AMD EPYC).", "r²SCAN single point (10 atoms, 384 k-points): 15 s on 16 vCPUs (AMD EPYC).", "Together these used 18 vCPU-minutes."]}}